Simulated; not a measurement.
{"formula": "W", "space_group": "Im-3m", "property": "sound speeds, the Debye temperature, and rough estimates of the thermal conductivity", "method": {"name": "Christoffel's equation for sound, starting from the crystal as relaxed in AM05", "program": "VASP 6.6.1", "run_in": "AM05", "by_quantity": ["Debye temperature, longitudinal speed of sound, transverse speed of sound: AM05, from the elastic constants"], "in_general": "The elastic constants, from strained cells in the ground state's own method, give the speeds and the Debye temperature. Cahill's model gives the conductivity of a glass, and Slack's formula a rough one for the crystal, with no scattering calculated and the anharmonicity guessed from Poisson's ratio. In our test on 51 measured crystals, with r²SCAN's elastic constants, Slack's was typically off by a factor of 2.6, either way. The ground state's own program gives the stresses. Our own scripts fit the elastic constants to them, and apply the published formulas."}, "structure": {"cell": {"a": 3.147}, "sites": [["W", "2a", 0, 0, 0]], "relaxed_in": "AM05", "starting_structure": "a measured one from the Crystallography Open Database"}, "values": {"longitudinal_sound_speed_of_a_polycrystal_in_km/s": 5.28, "shear_sound_speed_of_a_polycrystal_in_km/s": 2.87, "Debye_mean_of_the_sound_speeds_in_km/s": 3.2, "highest_sound_speed_in_any_direction_in_km/s": 5.35, "lowest_sound_speed_in_any_direction_in_km/s": 2.81, "acoustic_impedance_of_a_polycrystal_in_MRayl": 103.4, "Debye_temperature_from_the_elastic_constants_in_K": 382, "least_lattice_thermal_conductivity_at_300_K_by_Cahill's_model_in_W/(m_K)": 0.88, "lattice_thermal_conductivity_at_300_K_by_Slack's_formula_in_W/(m_K)": null}, "notes_on_the_results": {"notes": ["Sound, from the elastic constants by VASP's AM05: in a polycrystal 5.28 km/s lengthwise and 2.87 in shear, from a bulk modulus of 330 GPa, a shear modulus of 161 GPa and a density of 19.58 g/cm³. Its acoustic impedance is 103.4 MRayl.", "The three waves' speeds in km/s are 5.35, 2.81 and 2.81 along a. Over all directions they range from 2.81 to 5.35.", "Debye temperature: 382 K, from a mean speed of 3.20 km/s, which is over the single crystal's directions and weights the slowest waves most.", "Cahill's model gives 0.88 W/(m K) at 300 K for the conductivity that its lattice would have as a glass, which is roughly the least that it could have.", "In AM05 it is a metal, whose electrons carry and scatter heat, so Slack's estimate is left out."]}, "run_times": {"this_calculation": ["The learned potential PET-OMat, finite-difference Hessian to precondition DFT's relaxation, 2 runs (1 atom): 1 s each on 4 vCPUs (AMD EPYC).", "VASP, AM05 relaxation in a fixed cell for the elastic constants, 2 runs (1 atom, 30×30×30 k-mesh, 1 step): 70 to 79 s each on 16 vCPUs (AMD EPYC).", "Together these used 40 vCPU-minutes."]}}